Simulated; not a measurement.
{"series": "on bare Pt(111): W(CO)₆ loses one CO after another, the first as it arrives from the gas", "what_changes": "the number of ligands already lost", "about": "These values are gathered from the members' own records, and the series may have further members that aren't given here. A pair of members is compared in the methods that have both. The methods disagree on it if two put it in opposite orders, each by more than any stated margin, and it's otherwise too close to tell if one is within that margin. Signs are counted likewise. A percentage is null where the mean size is within the margin. Agreement between methods doesn't show that they're right.", "quantities": [{"quantity": "the barrier from the lowest earlier minimum on the surface to the saddle, in eV", "methods_and_checks": [{"for": ["0"], "about": "Plane-wave PAW DFT on slabs in the DFT code, with no zero-point terms. A learned potential proposed the structures, r²SCAN+rVV10 converged them, and any other method is a single point on those. This sort of step missed our check against measurements. Against 10 barriers from the gas to the dissociation of H₂, CH₄ and NH₃ on elemental metals, derived from experiments, r²SCAN+rVV10 was off by 0.34 eV on average (55% of their mean size), and too low in 9. Of 24 differences over 0.3 eV between those cases, r²SCAN+rVV10 had the right sign in 24, and was off by 0.26 eV (35%) on average. Most of the references are for a rigid face, where ours relaxes. That of H₂ on Ru is on the way in from the gas, where ours is a later saddle. No precursor was checked. RPBE has no dispersion term, so can put a state that dispersion binds, as it does a large adsorbed molecule, far too high. The methods' agreement is therefore also counted without it."}, {"for": ["1"], "about": "Plane-wave PAW DFT on slabs in the DFT code, with no zero-point terms. A learned potential proposed the structures, r²SCAN+rVV10 converged them, and any other method is a single point on those. This sort of step hasn't been checked against measurements. Where 17 of our saddles' energies from the gas were set against experiments, mostly for small molecules on silicon and metals, r²SCAN+rVV10 was off by 0.38 eV on average (70% of their mean size), and too low in 16. On the same structures the error was 0.30 eV (55%) in rev-vdW-DF2, 0.28 eV (51%) in RPBE. RPBE has no dispersion term, so can put a state that dispersion binds, as it does a large adsorbed molecule, far too high. The methods' agreement is therefore also counted without it."}], "members": [{"member": "0", "note": "Its own record lists a doubt.", "r²SCAN+rVV10": 0.07, "rev-vdW-DF2": 0.1, "RPBE": 0.1}, {"member": "1", "note": "Its own record lists a doubt.", "r²SCAN+rVV10": 0.18, "rev-vdW-DF2": 0.21, "RPBE": 0.11}], "agreement": {"margin": 0.03, "all methods but RPBE": {"on_each_member's_sign": {"agree": 2, "disagree": 0}, "on_each_pair's_order": {"agree": 1, "disagree": 0}}, "all methods": {"on_each_member's_sign": {"agree": 2, "disagree": 0}, "on_each_pair's_order": {"agree": 0, "disagree": 0, "too_close_to_tell": 1}}, "rev-vdW-DF2 against r²SCAN+rVV10": {"on_each_member's_sign": {"agree": 2, "disagree": 0}, "on_each_pair's_order": {"agree": 1, "disagree": 0}, "mean_difference": 0.03, "mean_absolute_difference_as_percent_of_the_mean_size": 24.0, "mean_absolute_difference_in_changes_between_members_as_percent_of_their_mean_size": 0.0}, "RPBE against r²SCAN+rVV10": {"on_each_member's_sign": {"agree": 2, "disagree": 0}, "on_each_pair's_order": {"agree": 0, "disagree": 0, "too_close_to_tell": 1}, "mean_difference": -0.02, "mean_absolute_difference_as_percent_of_the_mean_size": 40.0, "mean_absolute_difference_in_changes_between_members_as_percent_of_their_mean_size": 90.9}}}, {"quantity": "the largest rise on the whole way from the reactants to the products, any desorption included, in eV", "methods_and_checks": [{"for": ["0"], "about": "Plane-wave PAW DFT on slabs in the DFT code, with no zero-point terms. A learned potential proposed the structures, r²SCAN+rVV10 converged them, and any other method is a single point on those. This sort of step missed our check against measurements. Against 10 barriers from the gas to the dissociation of H₂, CH₄ and NH₃ on elemental metals, derived from experiments, r²SCAN+rVV10 was off by 0.34 eV on average (55% of their mean size), and too low in 9. Of 24 differences over 0.3 eV between those cases, r²SCAN+rVV10 had the right sign in 24, and was off by 0.26 eV (35%) on average. Most of the references are for a rigid face, where ours relaxes. That of H₂ on Ru is on the way in from the gas, where ours is a later saddle. No precursor was checked. RPBE has no dispersion term, so can put a state that dispersion binds, as it does a large adsorbed molecule, far too high. The methods' agreement is therefore also counted without it."}, {"for": ["1"], "about": "Plane-wave PAW DFT on slabs in the DFT code, with no zero-point terms. A learned potential proposed the structures, r²SCAN+rVV10 converged them, and any other method is a single point on those. This sort of step hasn't been checked against measurements. Where 17 of our saddles' energies from the gas were set against experiments, mostly for small molecules on silicon and metals, r²SCAN+rVV10 was off by 0.38 eV on average (70% of their mean size), and too low in 16. On the same structures the error was 0.30 eV (55%) in rev-vdW-DF2, 0.28 eV (51%) in RPBE. RPBE has no dispersion term, so can put a state that dispersion binds, as it does a large adsorbed molecule, far too high. The methods' agreement is therefore also counted without it."}], "members": [{"member": "0", "note": "Its own record lists a doubt.", "r²SCAN+rVV10": 0.07, "rev-vdW-DF2": 0.1, "RPBE": 0.1}, {"member": "1", "note": "Its own record lists a doubt.", "r²SCAN+rVV10": 0.18, "rev-vdW-DF2": 0.21, "RPBE": 0.11}], "agreement": {"margin": 0.03, "all methods but RPBE": {"on_each_member's_sign": {"agree": 2, "disagree": 0}, "on_each_pair's_order": {"agree": 1, "disagree": 0}}, "all methods": {"on_each_member's_sign": {"agree": 2, "disagree": 0}, "on_each_pair's_order": {"agree": 0, "disagree": 0, "too_close_to_tell": 1}}, "rev-vdW-DF2 against r²SCAN+rVV10": {"on_each_member's_sign": {"agree": 2, "disagree": 0}, "on_each_pair's_order": {"agree": 1, "disagree": 0}, "mean_difference": 0.03, "mean_absolute_difference_as_percent_of_the_mean_size": 24.0, "mean_absolute_difference_in_changes_between_members_as_percent_of_their_mean_size": 0.0}, "RPBE against r²SCAN+rVV10": {"on_each_member's_sign": {"agree": 2, "disagree": 0}, "on_each_pair's_order": {"agree": 0, "disagree": 0, "too_close_to_tell": 1}, "mean_difference": -0.02, "mean_absolute_difference_as_percent_of_the_mean_size": 40.0, "mean_absolute_difference_in_changes_between_members_as_percent_of_their_mean_size": 90.9}}}, {"quantity": "the reaction energy, in eV", "methods_and_checks": [{"for": ["0"], "about": "Plane-wave PAW DFT on slabs in the DFT code, with no zero-point terms. A learned potential proposed the structures, r²SCAN+rVV10 converged them, and any other method is a single point on those. This sort of step missed our check against measurements. Against 10 barriers from the gas to the dissociation of H₂, CH₄ and NH₃ on elemental metals, derived from experiments, r²SCAN+rVV10 was off by 0.34 eV on average (55% of their mean size), and too low in 9. Of 24 differences over 0.3 eV between those cases, r²SCAN+rVV10 had the right sign in 24, and was off by 0.26 eV (35%) on average. Most of the references are for a rigid face, where ours relaxes. That of H₂ on Ru is on the way in from the gas, where ours is a later saddle. No precursor was checked. RPBE has no dispersion term, so can put a state that dispersion binds, as it does a large adsorbed molecule, far too high. The methods' agreement is therefore also counted without it."}, {"for": ["1"], "about": "Plane-wave PAW DFT on slabs in the DFT code, with no zero-point terms. A learned potential proposed the structures, r²SCAN+rVV10 converged them, and any other method is a single point on those. This sort of step hasn't been checked against measurements. Where 17 of our saddles' energies from the gas were set against experiments, mostly for small molecules on silicon and metals, r²SCAN+rVV10 was off by 0.38 eV on average (70% of their mean size), and too low in 16. On the same structures the error was 0.30 eV (55%) in rev-vdW-DF2, 0.28 eV (51%) in RPBE. RPBE has no dispersion term, so can put a state that dispersion binds, as it does a large adsorbed molecule, far too high. The methods' agreement is therefore also counted without it."}], "members": [{"member": "0", "note": "Its own record lists a doubt.", "r²SCAN+rVV10": -4.03, "rev-vdW-DF2": -3.3, "RPBE": -1.04}, {"member": "1", "note": "Its own record lists a doubt.", "r²SCAN+rVV10": -0.18, "rev-vdW-DF2": -0.2, "RPBE": -0.39}], "agreement": {"margin": 0.03, "all methods but RPBE": {"on_each_member's_sign": {"agree": 2, "disagree": 0}, "on_each_pair's_order": {"agree": 1, "disagree": 0}}, "all methods": {"on_each_member's_sign": {"agree": 2, "disagree": 0}, "on_each_pair's_order": {"agree": 1, "disagree": 0}}, "rev-vdW-DF2 against r²SCAN+rVV10": {"on_each_member's_sign": {"agree": 2, "disagree": 0}, "on_each_pair's_order": {"agree": 1, "disagree": 0}, "mean_difference": 0.355, "mean_absolute_difference_as_percent_of_the_mean_size": 17.8, "mean_absolute_difference_in_changes_between_members_as_percent_of_their_mean_size": 19.5}, "RPBE against r²SCAN+rVV10": {"on_each_member's_sign": {"agree": 2, "disagree": 0}, "on_each_pair's_order": {"agree": 1, "disagree": 0}, "mean_difference": 1.39, "mean_absolute_difference_as_percent_of_the_mean_size": 76.0, "mean_absolute_difference_in_changes_between_members_as_percent_of_their_mean_size": 83.1}}}]}